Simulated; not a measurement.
{"formula": "CaMgAu4Zn2", "space_group": "R-3m", "property": "electric field gradients and quadrupole couplings", "method": {"name": "r²SCAN", "program": "dft", "known_error": "These runs use's own PAW data, which differ from the ground state's."}, "notes": ["The gradients are for atoms at rest. Vzz is the tensor's principal value of largest size. A coupling is the size of eQVzz/h, for the isotope's tabulated quadrupole moment Q (Stone, IAEA, INDC(NDS)-0833, 2021). A site's number counts its element's sites in the structure's order.", "Spin–orbit coupling is left out, which can move the gradients at and beside Au. In our tests it moved some heavy elements' by next to nothing, and Bi's in Bi₂Se₃ by over half."], "caution": "Some of these results are doubtful; see the notes after them.", "structure": {"cell": {"a": 4.489, "c": 25.631}, "sites": [["Ca", "3a", 0, 0, 0], ["Mg", "3b", 0, 0, 0.5], ["Au", "6c", 0, 0, 0.1275], ["Au", "6c", 0, 0, 0.3968], ["Zn", "6c", 0, 0, 0.2427]], "relaxed_in": "r²SCAN", "starting_structure": "a calculated one from the Alexandria database"}, "values": {"sites": {"Ca": {"Vzz_1e21_V_per_m2": -0.54, "asymmetry": 0.0, "isotope": "43Ca", "quadrupole_coupling_size_MHz": 0.529, "highest_NQR_line_MHz": 0.113}, "Mg": {"Vzz_1e21_V_per_m2": 0.03}, "Au1": {"Vzz_1e21_V_per_m2": 4.48, "asymmetry": 0.0, "Vzz_axis": "along c (towards a neighbouring Zn)", "isotope": "197Au", "quadrupole_coupling_size_MHz": 59.2, "highest_NQR_line_MHz": 29.6}, "Au2": {"Vzz_1e21_V_per_m2": 15.5, "asymmetry": 0.0, "Vzz_axis": "along c (towards a neighbouring Mg)", "isotope": "197Au", "quadrupole_coupling_size_MHz": 206, "highest_NQR_line_MHz": 103}, "Zn": {"Vzz_1e21_V_per_m2": 4.26, "asymmetry": 0.0, "isotope": "67Zn", "quadrupole_coupling_size_MHz": 12.6, "highest_NQR_line_MHz": 3.77}}}, "ground_state": {"method": "r²SCAN", "program": "dft", "energy_above_hull_meV_per_atom": 69, "magnetic_order": "none"}, "notes_on_the_results": {"notes": ["At Au1, a coarser mesh of k-points changes the gradient by 6%.", "By Löwdin's projections in the DFT code, Au1's d orbitals hold 9.81 electrons, and dxy + dx²−y² − (dxz + dyz)/2 − dz² is 0.00, with z along the axis of Vzz; Au2's d orbitals hold 9.76 electrons, and dxy + dx²−y² − (dxz + dyz)/2 − dz² is −0.02, with z along the axis of Vzz. These counts move charge from anions to cations, so they compare only between sites with like neighbours, and to about 0.03 electron. A positive imbalance makes Vzz more positive, but uneven p orbitals, which aren't counted, often outweigh it.", "The gradient at Au1 and Au2 is less sure than the known error says. Those of linear gold(I) were 11 to 38% too small, and those of square-planar gold(III) up to 1.9 mm/s off, most of all where the measured one is near zero.", "At Ca, Mg and Zn, a coarser mesh of k-points may change the gradient by up to a quarter, or by 0.04 × 10²¹ V/m² where it is small.", "At Mg the asymmetry comes out as 0.00, and 25Mg's coupling and highest NQR line as 0.167 and 0.05 MHz. Only Vzz is given as a value, and it shows only that the gradient is near zero, since in a metal so small a one may be mostly the k-mesh's noise."]}, "run_times": {"this_property": ["r²SCAN single point with electric field gradients (8 atoms, 2,916 k-points): 96 s on 4 vCPUs (Intel Xeon).", "r²SCAN single point with electric field gradients on a coarser k-mesh as a check (8 atoms, 1,372 k-points): 27 s on 4 vCPUs (Intel Xeon).", "r²SCAN single point (8 atoms, 722 k-points): 29 s on 4 vCPUs (AMD EPYC).", "Together these used 10 vCPU-minutes."]}}